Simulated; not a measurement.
{"formula": "Ba2GaSn", "space_group": "P2_1/m", "property": "magnetic ground state among collinear orders", "method": {"name": "r²SCAN", "program": "dft", "known_error": "On insulators without a U in our tests, it told rightly whether a magnet has a net moment or is an antiferromagnet in 124 of 135, missed measured ordered moments by 0.4 μB on average, and gave an order to 9 of 22 that really have none. Its competing phases and elements may have used any of our builds. Put on one zero, their energies agreed within 0.13 meV per atom in nine of ten, but about one magnetic run in fifty ended in another state."}, "notes": ["The moments are spins alone, and a site's is that within a sphere whose radius is about 0.4 of its atom's shortest bond.", "The values leave out spin–orbit coupling."], "caution": "Some of these results are doubtful; see the notes after them.", "values": {"magnetic_order": "antiferromagnetic", "kind_of_order_is_decided_in_this_method": true, "net_moment_μB_per_formula_unit": 0.0, "site_moments_μB": {"Ga": [0.15, -0.15]}, "list_of_orders": [{"order": "the ground state's order", "energy_meV_per_magnetic_atom": -21}, {"order": "parallel spins", "energy_meV_per_magnetic_atom": 0}, {"order": "no moments", "energy_meV_per_magnetic_atom": 42}]}, "structure": {"cell": {"a": 6.914, "b": 4.609, "c": 10.033, "beta": 107.89}, "sites": [["Ba", "2e", 0.2026, 0.25, 0.425], ["Ba", "2e", 0.712, 0.25, 0.9365], ["Ga", "2e", 0.1537, 0.25, 0.7836], ["Sn", "2e", 0.6481, 0.25, 0.2832]], "relaxed_in": "r²SCAN", "starting_structure": "a calculated one from the Alexandria database"}, "ground_state": {"method": "r²SCAN", "program": "dft", "energy_above_hull_meV_per_atom": 45}, "notes_on_the_results": {"notes": ["By their coarse meshes of k-points, the list's energies can be several meV off.", "Spins are parallel out to 4.61 Å, and opposed in all of the Ga–Ga pairs at 5.86 Å and in all at 5.90 Å. The spins form alternating (001) layers, 4.1 to 5.4 Å apart.", "This is the lowest state found from seven collinear starts. The list's distances and energies, per Ga, are from rougher runs with fewer k-points, on the structure relaxed from parallel spins. With the two compared states relaxed and with the full k-points, this state lies 23 meV per Ga below parallel spins. Most of the moment lies outside the spheres of the atoms that count as magnetic, so these energies aren't couplings between those atoms' spins.", "In r²SCAN, a gap as narrow as this crystal's is often half the real one, or less."]}}